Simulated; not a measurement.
{"formula": "YbCO3", "space_group": "Pmmn", "property": "Bader charges", "method": {"name": "r²SCAN, with Bader's analysis of the density", "program": "our DFT code", "known_error": "In our tests on over 100 crystals, our DFT code's and VASP's mean charges of an element differed by 0.01 e in the median, and by about 0.3 e at most, in perchlorates, where our DFT code's match a calculation with all the electrons."}, "notes": ["A Bader charge is not an oxidation state: in a salt it's usually smaller, and in an alloy it also counts how the atoms share the space.", "Our own script averages the atoms' charges, and gives any maximum of the density on a bond between two like atoms of a non-metal or metalloid to those atoms.", "The values leave out spin–orbit coupling.", "The remaining notes are on the crystal's structure and ground state.", "r²SCAN binds trivalent Yb too weakly, by about 0.6 eV for each Yb atom beyond its usual error, and divalent YbCl₂ by 0.4, in our tests against measurement.", "r²SCAN puts ytterbium's filled 4f states too high, so the real gap may be much wider than r²SCAN's.", "With spin–orbit coupling a gap in r²SCAN is usually too narrow, so it needn't be nearer the real one than the gap without."], "structure": {"origin_choice": 2, "cell": {"a": 4.848, "b": 5.014, "c": 4.32}, "sites": [["Yb", "2a", 0.25, 0.25, 0.1077], ["C", "2b", 0.25, 0.75, 0.4968], ["O", "2b", 0.25, 0.75, 0.1966], ["O", "4e", 0.25, 0.5263, 0.6408]], "relaxed_in": "r²SCAN", "starting_structure": "a calculated one from the Alexandria database"}, "values": {"mean_charges_e": {"Yb": 1.7, "C": 2.31, "O": -1.34}, "mean_basin_volumes_Å3": {"Yb": 14.5, "C": 2.8, "O": 11.7}}, "ground_state": {"method": "r²SCAN", "program": "our DFT code", "energy_above_hull_meV_per_atom": 211, "magnetic_order": "none"}, "notes_on_the_results": {"notes": ["The remaining notes are on the crystal's structure and ground state.", "Another structure of this formula, one built by analogy in space group C2, lies 121 meV per atom below the crystal."]}, "run_times": {"this_property": ["Our DFT code, r²SCAN single point with Bader charges (10 atoms, 360 k-points): 29 s on 4 vCPUs (Intel Xeon)."]}}